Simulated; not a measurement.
{"formula": "RbGaThBr6", "space_group": "P-31c", "property": "effective masses", "method": {"name": "r²SCAN+rVV10 without spin–orbit coupling or phonons, as the bare bands' conductivity masses, averaged over each edge's carriers at 300 K", "program": "The DFT code and BoltzTraP2 26.3.1"}, "notes": ["A carrier's mass is the harmonic mean over directions.", "The distance to the next band is the least at one k-point, among the states within 0.1 eV of the edge.", "A density-of-states mass gives the effective density of states at 300 K, and can lie under the conductivity mass where a band isn't parabolic.", "Values are capped at 50 mₑ. A heavier mass is only rough, and the interpolation's noise can make it far too light.", "In reality an actinide's 5f bands are much changed by spin–orbit coupling and by correlation, which are left out, so the figures for any edge that is made of them are only a rough guide.", "The remaining notes are on the crystal's structure and ground state.", "The gap of a halide in r²SCAN+rVV10 is typically 25 to 35% too narrow, by our tests.", "With spin–orbit coupling a gap in r²SCAN+rVV10 is usually too narrow, so it needn't be nearer the real one than the gap without."], "caution": "Some of these results are doubtful; see the notes after them.", "values": {"electron_mass_mₑ": "over 50", "electron_masses_by_direction_mₑ": {"in the ab plane": "over 50", "along c": "over 50"}, "electron_density_of_states_mass_mₑ": 27, "effective_density_of_conduction_states_at_300_K_per_cm3": 3.6e+21, "conduction_bottom_at": "M", "distance_to_the_next_conduction_band_eV": 0.0, "hole_mass_mₑ": 19, "hole_masses_by_direction_mₑ": {"in the ab plane": 16, "along c": 29}, "hole_density_of_states_mass_mₑ": 20, "effective_density_of_valence_states_at_300_K_per_cm3": 2.2e+21, "valence_top_at": "M", "distance_to_the_next_valence_band_eV": 0.0}, "structure": {"cell": {"a": 7.804, "c": 13.497}, "sites": [["Rb", "2b", 0, 0, 0], ["Ga", "2c", "1/3", "2/3", 0.25], ["Th", "2d", "2/3", "1/3", 0.25], ["Br", "12i", 0.0221, 0.3809, 0.6297]], "relaxed_in": "r²SCAN+rVV10", "starting_structure": "a calculated one from the Alexandria database"}, "ground_state": {"method": "r²SCAN+rVV10", "program": "dft", "energy_above_hull_meV_per_atom": 86, "magnetic_order": "none"}, "notes_on_the_results": {"notes": ["Electrons, whose edge lies at M: 130 mₑ in the ab plane and 790 along c, with a harmonic mean of 180. Their density-of-states mass, with all bands and valleys, is 27.5 mₑ. At the edge's own wavevector, the next band lies 0.01 eV higher. Among the states within 0.1 eV of the edge, that vertical distance falls to zero.", "With spin–orbit coupling the conduction bottom is at H, so the electrons' masses may differ from these.", "With spin–orbit coupling the valence top is at H, so the holes' masses may differ from these."], "on_the_method": {"known_error": "We have no test on bands as narrow as its electrons' and holes', whose masses depend strongly on the functional, and whose real carriers often hop as small polarons."}}, "run_times": {"this_property": ["r²SCAN+rVV10 single point with band energies, 4 runs (18 atoms, 18 k-points): from 14 s (bands at 12 k-points) to 63 s (bands at 320 k-points) on 16 vCPUs (Intel Xeon), summing to 2.4 min.", "r²SCAN+rVV10 single point with band energies (18 atoms, 18 k-points, bands at 2 k-points): 15 s on 4 vCPUs (Intel Xeon).", "BoltzTraP2, band interpolation and Boltzmann transport (18 atoms, 16 bands, 70 irreducible k-points): 3 s on 4 vCPUs (AMD EPYC).", "Together these used 40 vCPU-minutes."]}}